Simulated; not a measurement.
{"formula": "SrAl4O7", "space_group": "Pmn2_1", "property": "surface energy and band edges", "of": {"face": "(1 0 0)", "terminations": ["SrO, with Al at 1.51 Å beneath it as cut", "Al, with 2 O at 0.18 Å beneath it as cut"]}, "method": {"name": "r²SCAN on a slab, with HSE06 for the band edges that are marked so", "program": "dft", "known_error": "In our tests on ten faces, ionisation energies were on average 0.4 eV off in HSE06 and 0.8 in r²SCAN, and up to 1.1 and 1.7 too low (MgO), and seven faces' affinities 0.3 and 0.4 eV off on average, and up to 0.9 and 1.2; the surface energy is untested."}, "notes": ["The cut parts groups that share a corner in the crystal, and leaves the bridging O on only one of them. Such a face may bond again in a way that wasn't found, and lie much lower.", "The band edges are the crystal's own, and leave out the face's states in the gap, which either side may hold.", "The cut breaks 8.0 Sr–O (2.68 to 2.82 Å) and 4.0 Al–O (1.73 Å) bonds per nm², for the two new faces together.", "The slab's two sides differ, so its energy and stress are their means, and any pair of numbers is in the order of the terminations.", "The slab is bare and stoichiometric. A learned potential (PET-OMat) chose its cut and starting positions, from which r²SCAN relaxed it, with its middle held. A reconstruction may have been missed.", "The remaining notes are on the crystal's structure and ground state.", "The gap in r²SCAN is typically 20 to 30% too narrow, by our tests."], "structure": {"cell": {"a": 12.759, "b": 5.13, "c": 4.879}, "sites": [["Sr", "2a", 0, 0.1382, 0], ["Al", "4b", 0.1186, 0.6739, 0.4429], ["Al", "4b", 0.249, 0.1751, 0.4315], ["O", "2a", 0, 0.794, 0.327], ["O", "4b", 0.1312, 0.7431, 0.7907], ["O", "4b", 0.1349, 0.3459, 0.3608], ["O", "4b", 0.2235, 0.8589, 0.2882]], "relaxed_in": "r²SCAN", "starting_structure": "a calculated one from the Alexandria database", "slab": {"atoms": 48, "thickness_A": 25.5, "surface_cell": {"a": 4.88, "b": 5.13, "gamma": 90.0}}}, "values": {"mean_surface_energy_J_per_m2": 1.38, "ionisation_energy_eV": [6.59, 7.15], "electron_affinity_eV": [1.81, 2.36], "ionisation_energy_hse06_eV": [7.37, 7.94], "electron_affinity_hse06_eV": [1.6, 2.16], "filled_surface_states_above_valence_top_eV": 1.2, "mean_tensile_surface_stress_averaged_over_directions_N_per_m": -0.7, "outer_atoms_move_out_from_slab_middle_A": [{"Sr": -0.4, "O": 0.07}, {"Al": -0.23}]}, "ground_state": {"method": "r²SCAN", "program": "dft", "energy_above_hull_meV_per_atom": 81, "magnetic_order": "none"}, "notes_on_the_results": {"notes": ["Another cut of this face gives 1.5 J/m².", "The remaining notes are on the crystal's structure and ground state.", "Another structure of this formula, a measured one (COD 9007445) in space group C2/c, lies 68 meV per atom below the crystal."]}, "run_times": {"this_property": ["The learned potential PET-OMat, first guess at the structure, which DFT may not use (24 atoms): 9 s on 4 vCPUs (AMD EPYC).", "The learned potential PET-OMat, screening and relaxations of candidate slabs, 5 runs: from 98 s (at most 128 atoms, 1 face) to 14 min (at most 128 atoms, 13 faces) on 16 vCPUs (AMD EPYC), summing to 31 min.", "r²SCAN single point, 12 runs: from 7 s (24 atoms, 20 k-points, cell with vacuum) to 7.1 min (120 atoms, 40 k-points, cell with vacuum) on 16 vCPUs, summing to 15 min.", "r²SCAN single point, 7 runs: from 18 s (24 atoms, 9 k-points, cell with vacuum) to 45 s (24 atoms, 70 k-points) on 4 vCPUs (Intel Xeon), summing to 3.6 min.", "r²SCAN relaxation in a fixed cell, 7 runs (cell with vacuum): from 13 s (24 atoms, 16 k-points, 5 steps) to 88 s (120 atoms, 4 k-points, 8 steps) on 16 vCPUs, summing to 6.5 min.", "r²SCAN single point with band energies, 3 runs (cell with vacuum): from 79 s (48 atoms, 20 k-points, bands at 38 k-points) to 4.7 min (120 atoms, 10 k-points, bands at 18 k-points) on 16 vCPUs (Intel Xeon), summing to 8.6 min.", "r²SCAN single point with band energies, 2 runs (24 atoms, bands at 1 k-point): 12 s (18 k-points) and 15 s (24 k-points) on 4 vCPUs (Intel Xeon).", "HSE06 single point, 4 runs: from 7 s (24 atoms, 18 k-points) to 2.6 min (72 atoms, 3 k-points, cell with vacuum) on 16 vCPUs, summing to 5.0 min.", "Together these used 18 vCPU-hours.", "These runs were for 5 cuts of its faces together."]}}